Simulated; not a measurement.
{"formula": "Nb3S4", "space_group": "P-3m1", "property": "one free layer's structure and bands, and the energy to peel it off the crystal", "method": {"name": "r²SCAN+rVV10", "program": "dft", "known_error": "In our tests its exfoliation energies lay within the wide scatter of measurements for three crystals and 35% under the one measurement for a fourth, and of gapless layers only graphene has been compared, whose work function it put 0.3 eV too low."}, "notes": ["The layer's values leave out spin–orbit coupling.", "The shortest contact between the crystal's layers is S–S.", "The layer was relaxed with about 14 Å of vacuum between its images, keeping its symmetry, and wasn't tested for distortions or unstable vibrations. Its cell is converged to about 0.3% by its stress, with any steps made between relaxations in fixed cells.", "The space group and the ground state are the bulk crystal's, as are the sizes of the errors in the later notes, though their warnings about the method hold for the layer too."], "caution": "The crystal's structure or ground state is in some doubt; see the notes after the results.", "values": {"exfoliation_energy_meV_per_Å2": 25.0, "exfoliation_energy_meV_per_atom": 34, "layer_band_gap_eV": 0.0, "layer_states_at_fermi_level_per_eV_per_atom": 0.27, "layer_work_function_eV": 5.85, "layer_magnetic_order": "none", "layer_thickness_between_outermost_nuclei_Å": 9.76, "layer_strain_when_freed_percent": 0.0, "layer_spacing_in_the_crystal_Å": 12.76, "shortest_contact_between_layers_Å": 3.54}, "structure": {"free_layer": {"layer_group_in_its_standard_setting": "p-3m1", "cell": {"a": 3.292, "b": 3.292, "gamma": 120.0}, "columns": ["element", "x", "y", "height_Å"], "atoms": [["Nb", 0.0, 0.0, -3.308], ["Nb", 0.0, 0.0, 0.0], ["Nb", 0.0, 0.0, 3.308], ["S", 0.3333, 0.6667, -4.881], ["S", 0.3333, 0.6667, -1.669], ["S", 0.6667, 0.3333, 1.669], ["S", 0.6667, 0.3333, 4.881]], "relaxed_in": "r²SCAN+rVV10"}, "bulk_crystal": {"cell": {"a": 3.292, "c": 12.756}, "sites": [["Nb", "1a", 0, 0, 0], ["Nb", "2c", 0, 0, 0.2601], ["S", "2d", "1/3", "2/3", 0.1311], ["S", "2d", "1/3", "2/3", 0.383]], "relaxed_in": "r²SCAN+rVV10", "starting_structure": "a calculated one from the Alexandria database"}}, "ground_state": {"method": "r²SCAN+rVV10", "program": "dft", "energy_above_hull_meV_per_atom": 54, "magnetic_order": "none"}, "notes_on_the_results": {"notes": ["The remaining notes are on the crystal's structure and ground state.", "The crystal lies 54 meV per atom above another structure of this formula, one from the Materials Project in space group P6_3/m."]}, "run_times": {"this_property": ["r²SCAN+rVV10 single point, 2 runs (7 atoms, 1,734 k-points): 6 to 21 s each on 16 vCPUs (AMD EPYC).", "r²SCAN+rVV10 single point, 3 runs (7 atoms, 289 k-points, cell with vacuum): from 10 s to 18 s (spin-polarised) on 4 vCPUs (AMD EPYC), summing to 42 s.", "r²SCAN+rVV10 relaxation in a fixed cell, 2 runs (7 atoms, 289 k-points, cell with vacuum, 4 steps): 5 to 7 s each on 16 vCPUs (AMD EPYC).", "r²SCAN+rVV10 single point, 3 runs (7 atoms, 1,734 k-points): 8 to 13 s each on 16 vCPUs (AMD EPYC), summing to 32 s.", "r²SCAN+rVV10 single point (7 atoms, 289 k-points, cell with vacuum): 7 s on 4 vCPUs (AMD EPYC).", "r²SCAN+rVV10 single point with band energies (7 atoms, 289 k-points, bands at 131 k-points, cell with vacuum): 7 s on 16 vCPUs (AMD EPYC).", "Together these used 24 vCPU-minutes."]}}